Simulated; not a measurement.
{"formula": "Ta2Mn3Si", "space_group": "P6_3/mmc", "property": "Bader charges", "method": {"name": "r²SCAN, with Bader's analysis of the density", "program": "our DFT code", "known_error": "In our tests on over 100 crystals, our DFT code's and VASP's mean charges of an element differed by 0.01 e in the median, and by about 0.3 e at most, in perchlorates, where our DFT code's match a calculation with all the electrons."}, "notes": ["A Bader charge is not an oxidation state: in a salt it's usually smaller, and in an alloy it also counts how the atoms share the space.", "Our own script averages the atoms' charges, and gives any maximum of the density on a bond between two like atoms of a non-metal or metalloid to those atoms.", "Electrons between the atoms, as in an electride, count as an atom's unless the density has a maximum there.", "The values leave out spin–orbit coupling.", "The remaining notes are on the crystal's structure and ground state.", "r²SCAN can give a metal moments that are too large, or that the real one lacks, and can choose the wrong order."], "values": {"mean_charges_e": {"Ta": 0.83, "Mn": -0.27, "Si": -0.84}, "mean_basin_volumes_Å3": {"Ta": 14.9, "Mn": 12.1, "Si": 14.8}}, "structure": {"cell": {"a": 4.895, "c": 7.795}, "sites": [["Ta", "4f", "1/3", "2/3", 0.0641], ["Mn", "6h", 0.8296, 0.6592, 0.25], ["Si", "2a", 0, 0, 0]], "relaxed_in": "r²SCAN", "starting_structure": "a calculated one, made by putting other elements into a structure from the Materials Project or the Crystallography Open Database and relaxing it with the learned potential PET-OMat"}, "ground_state": {"method": "r²SCAN", "program": "our DFT code", "energy_above_hull_meV_per_atom": 0, "magnetic_order": "antiferromagnetic"}, "run_times": {"this_property": ["Our DFT code, r²SCAN single point with Bader charges (12 atoms, 700 k-points, spin-polarised): 63 s on 16 vCPUs (AMD EPYC)."]}}